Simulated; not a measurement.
{"formula": "Ga3AlN4", "space_group": "Pm", "property": "point defect", "of": {"defect": "interstitial N"}, "method": {"name": "HSE06 supercell at one k-point, with the atoms held where r²SCAN left them after a search in PBEsol, and corrected for its size", "program": "VASP 6.6.1, with our DFT code for the band gap and the permittivities, and pydefect 0.10.1 for the correction", "known_error": "This sort of defect wasn't checked systematically, but donors' levels deeper than 0.1 eV were 0.3 eV from measured ones on average, and anion vacancies' 0.5 eV."}, "notes": ["Charges from +3 to −3 were calculated, in a supercell of 64 atoms whose images lie 9.8 Å apart. There, at one mean-value k-point, away from Γ, VASP relaxed 24 defect structures with PBEsol, and then, with r²SCAN, the best at each charge that the defect held. A relaxation stops, often at its first step in the second functional, once it is predicted to gain under 4 meV more in the first or 8 meV in the second, and that gain is counted. One that runs out of steps may have up to 50 meV left. The size correction (after Kumagai and Oba) uses a static permittivity of 9.0 to 10.1 by axis.", "Each charge's spin was chosen in PBEsol, at a k-point that splits degenerate levels, so a higher one may be the true one. Only its likeliest places were calculated, so a lower one may have been missed. Only the nearest neighbours are listed, so longer bonds may be left out.", "The remaining notes are on the crystal's structure and ground state.", "The gap in r²SCAN is typically 20 to 30% too narrow, by our tests."], "caution": "Some of these results are doubtful; see the notes after them.", "structure": {"cell": {"a": 5.139, "b": 3.163, "c": 5.477, "beta": 90.04}, "sites": [["Ga", "1a", 0, 0, 0], ["Ga", "1a", 0.4994, 0, 0.6653], ["Ga", "1b", 0.0001, 0.5, 0.4964], ["Al", "1b", 0.4987, 0.5, 0.1642], ["N", "1a", 0.3819, 0, 0.0055], ["N", "1a", 0.879, 0, 0.6653], ["N", "1b", 0.3798, 0.5, 0.4909], ["N", "1b", 0.8675, 0.5, 0.1642]], "relaxed_in": "r²SCAN", "starting_structure": "a calculated one from the Materials Project"}, "values": {"host_band_gap_eV": 3.72, "stable_charges": [2, 1, 0, -1], "transition_levels": [{"charges": "+2/+1", "above_valence_band_eV": 0.13, "below_conduction_band_eV": 3.59}, {"charges": "+1/0", "above_valence_band_eV": 2.03, "below_conduction_band_eV": 1.68}, {"charges": "0/-1", "above_valence_band_eV": 2.41, "below_conduction_band_eV": 1.3}]}, "ground_state": {"method": "r²SCAN", "program": "our DFT code", "energy_above_hull_meV_per_atom": 4, "magnetic_order": "none"}, "notes_on_the_results": {"notes": ["VASP then ran HSE06 on five of the defect's structures and on the perfect cell, with the atoms held. Those are the states that were stable in r²SCAN or might become so, and the hybrid hasn't tested any other charge. The valence-band top is the perfect cell's highest level, moved by r²SCAN's step from its k-point to the true top, and the gap of 3.7 eV is HSE06's by our DFT code.", "As the Fermi level rises through the gap, the defect's charge goes from +2 to +1, then 0, then −1. (+2/+1) lies 0.13 eV above the valence-band top and 3.59 eV below the conduction-band bottom. (+1/0) lies 2.03 eV above the valence-band top and 1.68 eV below the conduction-band bottom. (0/−1) lies 2.41 eV above the valence-band top and 1.30 eV below the conduction-band bottom.", "Counting from the valence-band top, the study from r²SCAN's energies, in the same gap, has (+3/+2) at 0.10 eV; (+2/+1) at 0.21 eV; (+1/0) at 2.05 eV; (0/−1) at 2.38 eV.", "At a charge of −1, it has 1 N at 1.53 Å, 1 Ga at 1.82 Å and 1 Al at 1.87 Å, and one N atom has moved 0.7 Å away from it. At a charge of 0, with one unpaired electron and 86% of the atoms' spin on two N, it has 1 N at 1.39 Å. At a charge of +1, with two unpaired electrons and 79% of the atoms' spin on two N, it has 1 N at 1.29 Å. At a charge of +2, with one unpaired electron and 78% of the atoms' spin on two N, it has 1 N at 1.21 Å.", "At a charge of +3, HSE06 leaves a force of 2.0 eV/Å, net of any in the perfect cell, on an atom of a localised state that misses being stable by 0.07 eV, so that state might gain up to some tenths of an eV by relaxing.", "That near the valence-band top, and at so high a charge, (+2/+1) may not lie in the gap at all, given the error of the correction for the cell's size.", "HSE06 often makes so wide a gap too narrow, by a few tenths of an eV or, in the widest, by over 2 eV, so levels may lie further from one edge or both than is given, and one just inside the true gap may be missed.", "The remaining notes are on the crystal's structure and ground state.", "An estimate puts this formula's other structure higher. It rests on a stored DFT result in our DFT code's r²SCAN."]}, "run_times": {"this_property": ["Our DFT code, r²SCAN single point (8 atoms, 90 k-points): 5 s on 4 vCPUs (AMD EPYC 9R45).", "Our DFT code, HSE06 single point with band energies (8 atoms, 108 k-points, bands at 1 k-point): 26 s on 16 vCPUs (Intel Xeon).", "Our DFT code, r²SCAN single point with band energies (8 atoms, 216 k-points, bands at 4 k-points): 6 s on 4 vCPUs (AMD EPYC 9R45).", "Our DFT code, r²SCAN DFPT Γ-point phonons, permittivity and Born charges with their ground state (8 atoms, 168 k-points, further k-points of its own for the field's response): 50 s on 4 vCPUs (Intel Xeon Platinum 8488C).", "pydefect, finite-size charge corrections, 32 runs: 2 to 3 s each on 4 vCPUs, summing to 69 s.", "Its runs, timed or not, include those on the perfect crystal, and the semilocal search for the defect's structures."]}}